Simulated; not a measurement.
{"property": "binding of a point defect to a dislocation", "host": "Si", "host_structure": "diamond-cubic", "dislocation": "90° Shockley partial", "burgers_vector": "1/6⟨112⟩, 2.22 Å long", "line": "⟨110⟩", "glide_plane": "{111}", "form": "glide set, with the single-period reconstruction, which in r²SCAN lies 0.06 eV/Å above the lowest form found", "defect": "interstitial Hf", "series": ["Interstitials at the 90° Shockley partial (single period) in Si, by defect", "Interstitial Hf at the dislocations of Si, by dislocation", "Interstitial Hf at the 90° Shockley partial (single period) in diamond-cubic elements, by host"], "definition": "The defect's energy in the perfect crystal less that at its best place found at the core, each over the same cell without it, so that a positive value means attraction. The defect is defined by the atoms added and removed, and may take any shape. The main value has the Fermi level at the middle of each method's own gap, and on each side the charge that HSE06 makes stable there, among those found. The cores' own bands keep their filling.", "cell": "A periodic cell of 576 atoms, 15.4 Å long along the line, has two straight dislocations of opposite sign, joined by a ribbon of intrinsic stacking fault. Each lies 19 Å from the nearest other, and the cell was strained to cancel its mean stress, except along the line. One dislocation takes the defect.", "method": "Plane-wave PAW DFT in our DFT code, at 0 K, with no vibrations or spin–orbit coupling. Every run has a cutoff of 330 eV (the middle of its fade, and below the program's default for many elements) and Gaussian smearing of 0.01 eV. r²SCAN relaxed the structures, at its own lattice. The values in HSE06 and a dielectric-dependent r²SCAN hybrid (8.5% exact exchange, which is 1/ε∞ in r²SCAN) are single points on those. Each supercell's energy follows our DFT code's search for lower electronic states, magnetic ones included. The reference is a perfect supercell of 576 atoms with the same length along the line. Forces are under 0.02 eV/Å, at the k-point (¼, ¼, ¼). Charged cells have Kumagai and Oba's correction, with r²SCAN's static permittivity (a mean of 11.7), and the two cells are aligned by the potential at the atoms farthest from the cores. A charge counts only where our own test finds its carriers bound to the defect, and not spread through the cell or along a core. A carrier that only a hybrid's own relaxation would trap is missed.", "search": "At the core the learned potential PET-MAD made 96 relaxations, from unlike hollows and other places and from random leaps. At each charge of the main search another learned potential relaxed 76 starts. In 152 more in all, the interstitial had changed places with a near atom. DFT relaxed 24 structures: the lowest of those, and at other charges its own lowest. The perfect crystal was searched likewise, with 6 in DFT.", "known_errors": "This kind of calculation missed its small check against measurements. In Si, r²SCAN binds neutral O 44% and neutral B 90% more strongly than measured, and neutral Au 53% more weakly, though measurements average over sites. A weaker check of sites, mostly against images of nitride alloys, passed with 9 of 10: in eight cases in GaN, AlN and diamond (four from one experiment) r²SCAN puts the solute on the observed side of the core, as its size alone would, and in GaN it picks the dislocation that gathers more Al, but not the one that gathers more Mg. Binding energies in other hosts, and the charge levels, are unchecked. In 15 repeats, a cell with 1.8 times the atoms changed r²SCAN's binding by 0.025 eV (3%) on average, and by up to 0.08 eV (20%) for a charged dopant in GaAs. In 5, a longer line changed it by 0.016 eV (1%) on average. In 29 random cases, two searches from different seeds, one twice as wide and neither with exchanges of atoms, gave main values within 0.05 eV in 25. For a vacancy and an interstitial in SiC they differed by 0.6 and 0.7 eV (19 and 66%). In 6 cases the energy at some charge differed by over 0.1 eV, so the other charges and the levels are less sure. On 67 bindings in 14 semiconductors, r²SCAN in VASP differed by 0.024 eV (2%) on average, and at most by 0.18 eV (43%), for Cu in InP. That leaves out five in which VASP ended in another spin state, and those in which it gave no value. In 58 tests of r²SCAN, PBEsol and RPBE on small cells, these settings gave forces within 0.5% of those at 600 eV with the default cores.", "doubts": ["Some of these results are doubtful; see the notes after them."], "charge": {"at_the_core": 1, "in_the_perfect_crystal": 1}, "binding_energy_eV": {"r²SCAN": 1.22, "HSE06": 1.29, "dielectric-dependent r²SCAN hybrid": 1.21}, "agreement": "All find attraction. They span 0.08 eV, or 6% of their mean size.", "by_charge": {"+3": {"r²SCAN at the core": "not calculated", "r²SCAN in the perfect crystal": "10 Si at 2.51–2.85 Å, 1.0 μB, and metastable, as freeing carriers to a band gains 0.13 eV"}, "+2": {"r²SCAN at the core": "9 Si at 2.46–2.98 Å, 0.0 μB", "r²SCAN in the perfect crystal": "10 Si at 2.47–2.87 Å, 0.0 μB", "binding_eV": {"r²SCAN": 1.36, "HSE06": 1.41}}, "+1": {"r²SCAN at the core": "11 Si at 2.45–3.04 Å, 1.0 μB", "r²SCAN in the perfect crystal": "10 Si at 2.51–2.80 Å, 3.0 μB", "binding_eV": {"r²SCAN": 1.22, "HSE06": 1.29}}, "0": {"r²SCAN at the core": "11 Si at 2.45–3.05 Å, 0.0 μB", "r²SCAN in the perfect crystal": "10 Si at 2.48–2.87 Å, 0.0 μB", "binding_eV": {"r²SCAN": 1.49, "HSE06": 1.65}}, "−1": {"r²SCAN at the core": "leaves electrons in a band", "r²SCAN in the perfect crystal": "10 Si at 2.48–2.82 Å, 1.0 μB"}, "−2": {"r²SCAN at the core": "leaves electrons in a band", "r²SCAN in the perfect crystal": "10 Si at 2.49–2.80 Å, 0.0 μB, and metastable, as freeing carriers to a band gains 0.16 eV"}}, "charge_levels": {"about": "Transitions between the charges that count, in eV above the perfect crystal's valence edge, so with no shallow, hydrogen-like ones. HSE06 has only the charges that r²SCAN makes stable, or nearly so, in or near its gap, at the core or in the crystal. The core's are given only within the window in which the clean core stays neutral, as judged by the clean array's bands and by opening a bond to trap two carriers.", "r²SCAN": {"crystal's_gap": 0.77, "in_the_perfect_crystal": {"+1/0": 0.63, "0/−1": 0.72}, "window": [0.08, 0.59], "at_the_core": {"+2/+1": 0.13, "+1/0": 0.36}, "binding_eV_with_the_Fermi_level_at_the_window's_ends": [1.27, 1.45]}, "HSE06": {"crystal's_gap": 1.15, "in_the_perfect_crystal": {"+3/+2": 0.07, "+2/+1": 0.25, "+1/0": 0.95, "0/−1": 1.1}, "window": [0.1, 0.98], "at_the_core": {"+2/+1": 0.37, "+1/0": 0.59}, "binding_eV_with_the_Fermi_level_at_the_window's_ends": [1.41, 1.65]}}, "by_place": {"about": "r²SCAN's binding at each unlike place that it relaxed, with the charge +1 there and in the perfect crystal.", "columns": ["x from the core's middle (Å)", "y", "the clean site's volume (% over the crystal's)", "nearest atoms", "binding (eV)"], "rows": [[-0.1, 1.3, 1.8, "11 Si at 2.45–3.04 Å, with 1 μB, for 3 in the crystal", 1.22], [-2.9, 1.0, 0.9, "10 Si at 2.56–2.99 Å, with 1 μB, for 3 in the crystal", 1.0], [-0.2, 1.5, 3.9, "10 Si at 2.45–3.03 Å, with 1 μB, for 3 in the crystal", 0.94], [3.1, 1.0, 0.9, "10 Si at 2.58–3.20 Å, with 1 μB, for 3 in the crystal", 0.87], [0.0, -1.0, -1.6, "10 Si at 2.54–3.05 Å, with 1 μB, for 3 in the crystal", 0.84], [-0.5, 4.2, 4.8, "10 Si at 2.50–2.89 Å", 0.27], [3.7, -1.5, -1.0, "11 Si at 2.58–3.09 Å, with 1 μB, for 3 in the crystal", 0.27]]}, "structures_in_r²SCAN": {"about": "Of the main states. Atoms are given in Å from the guest, with z along the line, and at the core y normal to {111}. The crystal's nearest neighbours are 2.36 Å apart. An interstitial's clean site is the six nearest atoms of the clean cell. A Löwdin charge depends on its basis, and suits only a comparison of the two places.", "clean_core": {"period_ang": 3.85, "in_7.70_ang_of_line": {"rings_of_3_4_5_or_7_atoms": {"5": 2, "7": 6}, "atoms_without_their_four_usual_neighbours": {}}, "shortest_and_longest_bonds_ang": {"Si–Si": [2.31, 2.45]}, "least_and_greatest_bond_angle_deg": [97, 134]}, "at_the_core": {"ang_from_the_core's_middle": 1.3, "side": "away from the extra half-plane (stretched)", "clean_site's_Voronoi_volume_percent_over_the_crystal's": 1.8, "electron's_potential_energy_at_the_clean_site_over_the_far_atoms'_eV": -0.15, "nearest_atoms": "11 Si at 2.45–3.04 Å", "host_atoms_that_moved_over_0.3_bonds": 0, "Lowdin_charge_e": 0.32, "moment_added_to_the_cell_muB": 1.0, "guest's_Hirshfeld_moment_muB": 0.19, "charge_correction_eV": 0.07, "atoms": ["Hf 0.00 0.00 0.00", "Si -1.25 -2.10 -0.14", "Si 2.14 1.58 0.10", "Si 2.52 -0.86 0.30", "Si 1.40 -1.61 -1.66", "Si -1.66 1.41 1.90", "Si -1.57 1.43 -1.98", "Si -2.18 -0.95 1.76", "Si 1.12 -1.64 2.23", "Si 0.81 2.17 -1.89", "Si -1.83 -0.97 -2.19", "Si 0.76 2.15 2.01", "Si -2.73 2.25 -0.05", "Si -1.04 -1.83 3.55"]}, "in_the_perfect_crystal": {"nearest_atoms": "10 Si at 2.51–2.80 Å", "host_atoms_that_moved_over_0.3_bonds": 0, "Lowdin_charge_e": 0.06, "moment_added_to_the_cell_muB": 3.0, "guest's_Hirshfeld_moment_muB": 0.8, "charge_correction_eV": 0.07, "atoms": ["Hf 0.00 0.00 0.00", "Si 1.19 -0.84 -2.05", "Si 1.19 -0.84 2.05", "Si -2.37 -0.84 0.00", "Si 0.00 2.51 0.00", "Si -2.29 1.62 0.00", "Si 1.15 1.62 -1.98", "Si 1.15 1.62 1.98", "Si -1.14 -1.62 -1.98", "Si -1.14 -1.62 1.98", "Si 2.29 -1.62 0.00"]}}, "notes_on_the_results": {"doubts": ["With the guest taken out again, the dislocation relaxed up to 0.42 eV below the clean cell in r²SCAN. In every method such a fall is taken off the binding of each state whose core has changed in that way, which the main one's hasn't. A state that is only about halfway there is unsure by the whole fall, and a level includes any difference between its two charges' falls."]}, "run_times": ["r²SCAN relaxation of the host alone in the dipole's cell, with a search for lower electronic states, in our DFT code (576 atoms): 340 s on 32 vCPUs (AMD EPYC).", "a search of a defect's sites and shapes, with the learned potential PET-MAD, 2 runs (576 atoms): 298 to 340 s each on 16 vCPUs (AMD EPYC).", "r²SCAN relaxation of the defect in the dipole's cell, with a search for lower electronic states, in our DFT code, 24 runs (577 atoms): 43 to 147 s each on one H100.", "relaxations with a learned potential, and not DFT, 20 runs (577 atoms): 6 to 19 s each on one shared H100.", "r²SCAN relaxation of the host after the guest has left, in the dipole's cell, with a search for lower electronic states, in our DFT code, 3 runs (576 atoms): 26 to 29 s each on one H100.", "HSE06 single point of the defect in the dipole's cell, with a search for lower electronic states, in our DFT code, 3 runs (577 atoms): 55 to 58 s each on one H100.", "HSE06 single point of the host alone in the dipole's cell, with a search for lower electronic states, in our DFT code (576 atoms): 47 s on one H200.", "r²SCAN relaxation of carriers that the clean core traps, in the dipole's cell, with a search for lower electronic states, in our DFT code, 2 runs (576 atoms): 328 to 1,663 s each on 32 vCPUs (AMD EPYC).", "dielectric-dependent r²SCAN hybrid single point of the defect in the dipole's cell, with a search for lower electronic states, in our DFT code (577 atoms): 72 s on one H100.", "dielectric-dependent r²SCAN hybrid single point of the host alone in the dipole's cell, with a search for lower electronic states, in our DFT code (576 atoms): 59 s on one H200.", "r²SCAN relaxation of the host alone in the perfect supercell, with a search for lower electronic states, in our DFT code (576 atoms): 321 s on 32 vCPUs (AMD EPYC).", "r²SCAN relaxation of the defect in the perfect supercell, with a search for lower electronic states, in our DFT code, 6 runs (577 atoms): 48 to 166 s each on one H100.", "HSE06 single point of the defect in the perfect supercell, with a search for lower electronic states, in our DFT code, 6 runs (577 atoms): 71 to 604 s each on one H100.", "HSE06 single point of the host alone in the perfect supercell, with a search for lower electronic states, in our DFT code (576 atoms): 47 s on one H100.", "dielectric-dependent r²SCAN hybrid single point of the defect in the perfect supercell, with a search for lower electronic states, in our DFT code (577 atoms): 70 s on one H100.", "dielectric-dependent r²SCAN hybrid single point of the host alone in the perfect supercell, with a search for lower electronic states, in our DFT code (576 atoms): 56 s on one H200."]}